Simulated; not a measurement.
{"formula": "Ni4AuGa", "space_group": "C2/m", "property": "plasma frequency and Fermi velocity", "method": {"name": "r²SCAN", "program": "The DFT code and BoltzTraP2 26.3.1", "known_error": "In our tests on 28 metals, its plasma frequencies missed the measured ones by 13% in the median and were mostly too high, most of all in the magnets Fe and FeSn, at 1.7 and 2.6 times the measured."}, "notes": ["BoltzTraP2 interpolated the bands from 2018 irreducible k-points. The sums over the Fermi surface are at 300 K, without spin–orbit coupling. The plasma frequency is Drude's, unscreened. All electrons are taken to have one mean free path λ, which isn't calculated. Correlations that make electrons heavier are left out.", "These are the figures of the magnetic order that is given, and can change much with that order."], "caution": "The crystal's structure or ground state is in some doubt; see the notes after the results.", "values": {"plasma_frequency_eV": 4.96, "rms_fermi_velocity_1e5_m_per_s": 3.5, "resistivity_times_mean_free_path_1e-16_ohm_m2": 9.14, "lowest_plasma_frequency_eV": 4.5, "highest_plasma_frequency_eV": 5.39, "resistivity_times_mean_free_path_along_best_axis_1e-16_ohm_m2": 8.71, "resistivity_times_mean_free_path_along_worst_axis_1e-16_ohm_m2": 9.88, "spin_polarisation_of_current_percent": 50}, "structure": {"cell": {"a": 8.112, "b": 3.59, "c": 5.261, "beta": 108.51}, "sites": [["Ni", "4i", 0.3256, 0, 0.6554], ["Ni", "4i", 0.3352, 0, 0.1805], ["Au", "2a", 0, 0, 0], ["Ga", "2c", 0, 0, 0.5]], "relaxed_in": "r²SCAN", "starting_structure": "a calculated one from the Alexandria database"}, "ground_state": {"method": "r²SCAN", "program": "dft", "energy_above_hull_meV_per_atom": 105, "magnetic_order": "ferromagnetic"}, "notes_on_the_results": {"notes": ["The plasma frequency is 5.39 eV at 4° from a, 4.93 along b and 4.50 at 4° from the normal to the ab plane, with a root mean square of 4.96.", "The resistivity times λ is 8.71 × 10⁻¹⁶ Ω m² at 20° from a, 8.91 along b and 9.88 at 20° from the normal to the ab plane, with a harmonic mean of 9.14.", "The mean plasma frequency is 4.29 eV for the majority spin and 2.49 eV for the minority spin, which add in squares. In these sums the two spins have 0.17 and 0.75 states per eV and atom, with root-mean-square velocities of 7.02 and 1.95 × 10⁵ m/s. With one relaxation time, the current's spin polarisation is 50%, in favour of the majority spin.", "The remaining notes are on the crystal's structure and ground state.", "DFT often gives a metal weak moments that the real one lacks, so this one's may not be real."]}, "run_times": {"this_property": ["r²SCAN single point with band energies, 8 runs (6 atoms, 1,568 k-points, spin-polarised): from 16 s (bands at 262 k-points) to 34 s (bands at 320 k-points) on 16 vCPUs (AMD EPYC), summing to 3.6 min.", "BoltzTraP2, band interpolation and Boltzmann transport, 3 runs (6 atoms, 13 bands): from 27 s (853 irreducible k-points) to 39 s (262 irreducible k-points) on 4 vCPUs (Intel Xeon), summing to 1.7 min.", "Together these used 64 vCPU-minutes."]}}